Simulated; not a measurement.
{"formula": "SrTiSiO5", "space_group": "C2/c", "property": "point defect", "of": {"defect": "P on Si's site"}, "method": {"name": "HSE06 supercell at one k-point, with the atoms held where r²SCAN left them after a search in PBEsol, and corrected for its size", "program": "VASP 6.6.1, with our DFT code for the band gap and the permittivities, and pydefect 0.10.1 for the correction"}, "notes": ["Only the nearest neighbours are listed, so longer bonds may be left out.", "In such a compound of Ti, HSE06's gap may be too wide as well as too narrow, and the levels' depths err with it.", "The remaining notes are on the crystal's structure and ground state.", "In a wide-gap oxide of Ti, V, Nb, Ta, Mo or W, the gap in r²SCAN is typically 0 to 15% below the measured edge of absorption, by our tests."], "caution": "Some of these results are doubtful; see the notes after them.", "structure": {"cell": {"a": 6.701, "b": 8.917, "c": 7.115, "beta": 113.64}, "sites": [["Sr", "4e", 0, 0.3314, 0.25], ["Ti", "4a", 0, 0, 0], ["Si", "4e", 0, 0.6858, 0.25], ["O", "4e", 0, 0.0611, 0.25], ["O", "8f", 0.0929, 0.2091, 0.6133], ["O", "8f", 0.1892, 0.4262, 0.9047]], "relaxed_in": "r²SCAN", "starting_structure": "a calculated one from the Alexandria database"}, "values": {"host_band_gap_eV": 4.52, "stable_charges": null, "transition_levels": [{"charges": "+1/0", "above_valence_band_eV": null, "below_conduction_band_eV": null}]}, "ground_state": {"method": "r²SCAN", "program": "our DFT code", "energy_above_hull_meV_per_atom": 4, "magnetic_order": "none"}, "notes_on_the_results": {"notes": ["Charges from +1 to −1 were calculated, in a supercell of 80 atoms whose images lie 10.0 Å apart. There, at one mean-value k-point, away from Γ, VASP relaxed nine defect structures with PBEsol, and then, with r²SCAN, the best at each charge that the defect held. A relaxation stops, often at its first step in the second functional, once it is predicted to gain under 4 meV more in the first or 8 meV in the second, and that gain is counted. One that runs out of steps may have up to 50 meV left. The size correction (after Kumagai and Oba) uses a static permittivity of 15 to over 200 by axis.", "VASP then ran HSE06 on two of the defect's structures and on the perfect cell, with the atoms held. Those are the states that were stable in r²SCAN or might become so, and the hybrid hasn't tested any other charge. The valence-band top is the perfect cell's highest level, moved by r²SCAN's step from its k-point to the true top, and the gap of 4.5 eV is HSE06's by our DFT code.", "The study in r²SCAN has these doubts. An electron traps itself beside it by 0.79 eV, and in the perfect crystal by 0.64 eV, so the defect hardly binds it, and the energy and levels at a charge of 0 aren't counted. The hybrid ran only on its structures, so a level beside a charge of 0 isn't settled here either.", "As the Fermi level rises through the gap, the defect's charge seems to go from +1 to 0. (+1/0) isn't settled, and came out 3.93 eV above the valence-band top and 0.59 eV below the conduction-band bottom. No negative state was found to be stable in the gap (but no starting structure put a second electron into the first one's distortion).", "Counting from the valence-band top, the study from r²SCAN's energies, in the same gap, has (+1/0) at 3.73 eV. That study's energy at a charge of 0 isn't plain r²SCAN's, whose self-interaction tends to spread a carrier. The trapped electron's energy is taken from its orbital, as calculated in the same structure without that carrier. Not all of that study's levels are settled.", "At a charge of +1, it has 4 O at 1.55 Å, where Si had 4 O at 1.64 Å. At a charge of 0, with one unpaired electron and 92% of the atoms' spin on one Ti, it has 4 O at 1.55 Å, where Si had 4 O at 1.64 Å.", "With self-interaction taken out, the study in r²SCAN traps an electron 0.79 eV from the conduction-band bottom, at a charge of 0. Methods can differ by half an eV or more on such a carrier, even on one structure."], "on_the_method": {"known_error": "Twenty donors' levels were 0.13 eV from measured ones on average, but the eight deeper than 0.1 eV were 0.3 off and the worst 1.2."}}, "run_times": {"this_property": ["Our DFT code, r²SCAN single point (16 atoms, 48 k-points): 9 s on 4 vCPUs (AMD EPYC).", "Our DFT code, HSE06 single point with band energies (16 atoms, 30 k-points, bands at 5 k-points): 71 s on 16 vCPUs (AMD EPYC).", "Our DFT code, r²SCAN single point with band energies (16 atoms, 120 k-points, bands at 4 k-points): 14 s on 4 vCPUs (AMD EPYC).", "Our DFT code, r²SCAN DFPT Γ-point phonons, permittivity and Born charges with their ground state (16 atoms, 48 k-points, further k-points of its own for the field's response): 31 s on 16 vCPUs (AMD EPYC).", "Our DFT code, r²SCAN DFPT Γ-point phonons with their ground state (16 atoms, 192 k-points): 63 s on 16 vCPUs (AMD EPYC).", "pydefect, finite-size charge corrections, 14 runs: 2 to 5 s each on 4 vCPUs (Intel Xeon), summing to 44 s.", "Its runs, timed or not, include those on the perfect crystal, and the semilocal search for the defect's structures."]}}